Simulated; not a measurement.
{"formula": "Sc4Pb2N", "space_group": "I4/mmm", "property": "magnetic ground state among collinear orders", "method": {"name": "r²SCAN", "program": "dft", "known_error": "On metals with no moment on V to Ni or in an f shell in our tests, it told rightly whether a magnet has a net moment or is an antiferromagnet in 4 of 7, gave moments to 7 of 18 that have no magnetic order, and made weak magnets' moments several times too large. Its competing phases and elements may have used any of our builds. Put on one zero, their energies agreed within 0.13 meV per atom in nine of ten, but about one magnetic run in fifty ended in another state."}, "notes": ["The moments are spins alone, and a site's is that within a sphere whose radius is about 0.4 of its atom's shortest bond.", "A label such as Sc1 counts that element's sites, in the structure's order.", "The values with spin–orbit coupling rest on a further run, with no atom moved and the spins started along c. All the others leave it out.", "The polarisation is averaged over about 0.1 eV."], "caution": "Some of these results are doubtful; see the notes after them.", "structure": {"cell": {"a": 4.41, "c": 15.055}, "sites": [["Sc", "4c", 0, 0.5, 0], ["Sc", "4e", 0, 0, 0.1515], ["Pb", "4e", 0, 0, 0.3531], ["N", "2a", 0, 0, 0]], "relaxed_in": "r²SCAN", "starting_structure": "a calculated one from the Open Quantum Materials Database"}, "values": {"magnetic_order": "ferromagnetic", "kind_of_order_is_decided_in_this_method": false, "net_moment_μB_per_formula_unit": 0.59, "magnetisation_T": 0.047, "site_moments_μB": {"Sc1": 0.07, "Sc2": 0.09}, "spin_polarisation_at_fermi_level_percent": 22, "with_spin_orbit": {"net_spin_moment_μB_per_formula_unit": 0.55}, "without_it_on_the_same_k_points": {"net_spin_moment_μB_per_formula_unit": 0.5}, "list_of_orders": [{"order": "parallel spins", "energy_meV_per_magnetic_atom": 0}, {"order": "no moments", "energy_meV_per_magnetic_atom": 0.7}]}, "ground_state": {"method": "r²SCAN", "program": "dft", "energy_above_hull_meV_per_atom": 0}, "notes_on_the_results": {"notes": ["By their coarse meshes of k-points, the list's energies can be several meV off.", "The magnetic order is undecided, since the lowest states are too close to rank with confidence. One of them has no moments, and the values are for another. The pairs that N bridges at over 140° are Sc–N–Sc at 4.41 Å (180°) and 4.56 Å (180°). DFT often gives a metal weak moments that the real one lacks, so this one's may not be real.", "No state is clearly lower than this one, of those found from eight collinear starts. The list's distances and energies, per Sc, are from rougher runs with fewer k-points, on the structure relaxed from parallel spins. With the two compared states relaxed and with the full k-points, the best other state lies 0.3 meV per Sc higher. One rougher run, whose opposed spins are slight within the atomic spheres, ended 0.1 meV per Sc above parallel spins, and isn't counted among the other states."]}}